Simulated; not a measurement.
{"series": "Scattering at Mo(100), with one point defect in a cell", "what_changes": "the defect", "about": "These values are gathered from the members' own records, and the series may have further members that aren't given here. A pair of members is compared in the methods that have both. The methods disagree on it if two put it in opposite orders, each by more than any stated margin, and it's otherwise too close to tell if one is within that margin. Signs are counted likewise. A percentage is null where the mean size is within the margin. Agreement between methods doesn't show that they're right.", "quantities": [{"quantity": "drift_lost", "methods_and_checks": ["Plane-wave PAW DFT in the DFT code gave the probabilities with which the face reflects each Bloch state at the Fermi level of a half-infinite crystal into each other one. Boltzmann's equation then gave what that costs a current along the face, with the crystal's own band velocities and one mean free path for all states. Nothing is fitted. Structures were relaxed in r²SCAN (with rVV10 under a sheet), in cells about 1 nm wide, but for steps and ordered layers. A learned potential first relaxed any defects and roughness, and annealed or melted any cover that was laid at random, which may have ordered. All methods share those structures. Faces and their endings were chosen by their geometry, and not by their energies. drift_lost is 0 for a face that keeps every electron's velocity along it, and 1 for a diffuse one, and it passes 1 where electrons are turned back. One minus it is the specularity that gives a thick film the same resistivity under Fuchs' boundary condition on this crystal's own Fermi surface. That isn't the one that the free-electron formula would fit, nor the share that keeps its wavevector. The added resistivity times the thickness is for one such face on a film that is much thicker than the mean free path, and doesn't depend on that path. Both are means over the current's directions in the face, unless one is named. A point defect's cross-section is the rise in drift_lost over the flat bare face's, times the area for each defect. The atoms are frozen. Left out are roughness on scales beyond the cell, any conduction by surface states or by a covering layer itself, collisions while an electron lingers at the face, and a thin film's own quantised bands. This method missed its lab check. The main method differed from 14 measured rises in resistivity of thin single-crystal films, of 6 elemental metals, by a factor of 1.8 on average (all too low), with a guessed roughness or cover and the other face diffuse. In the one magnet it was over fourfold too low. It differed from 12 measured effects of covering or roughening a face by a factor of 2.0 on average, and on differences between one metal's covers did hardly better than predicting none. Nearly all of those measurements are from one laboratory. No compound has a firm check. Earlier calculations of scattering at faces missed too. For adsorbates in eight small cells, a cutoff of 570 eV, a thicker slab and a denser self-consistent mesh each moved drift_lost by at most 1.5%, four times the summed k-points by at most 3% (but one bare face's by 7%), and a deeper and finer relaxation by at most 6%. Cells 1.5 times as wide moved it by at most 3% for four rough faces and by +13% for an oxidised one, and raised four lone adsorbates' cross-sections by 0 to 23%. A smearing of 0.2 eV can itself change a face's reflections. Quantum wave packets, in tight-binding models fitted to DFT, were run on wide unrelaxed films 4 to 10 nm thick, with a lifetime of 15 fs. Their rise over the bulk's resistivity was the following multiple of this model's for the same finite film: 1.07 to 1.4 for rough Cu(111) and Cu(100), 1.4 to 1.6 for rough Rh(111), 1.6 to 2.4 for rough Mo(100), 0.8 to 0.9 for flat Cu(111), 1.2 to 1.3 for flat Rh(111), and 1.6 to 1.9 for flat Mo(100). On flat Cu(100) they gave a rise of 2 to 4%, where this model gives under 0.5%."], "members": [{"member": "flat and bare", "note": "In this cell the flat bare face is reconstructed, with its outermost atoms 0.25 Å rms off the crystal's period. It may differ in another cell or when warm.", "r²SCAN": 0.631, "PBEsol": 0.619, "LAK": 0.631}, {"member": "one adsorbed Al in the cell", "note": "It has one in each 159 Å². In this cell the flat bare face is reconstructed, with its outermost atoms 0.25 Å rms off the crystal's period. It may differ in another cell or when warm.", "r²SCAN": 0.744, "PBEsol": 0.723, "LAK": 0.75}, {"member": "one adsorbed C in the cell", "note": "It has one in each 159 Å². In this cell the flat bare face is reconstructed, with its outermost atoms 0.25 Å rms off the crystal's period. It may differ in another cell or when warm.", "r²SCAN": 0.731, "PBEsol": 0.718, "LAK": 0.738}, {"member": "one adsorbed Cl in the cell", "note": "It has one in each 159 Å². In this cell the flat bare face is reconstructed, with its outermost atoms 0.25 Å rms off the crystal's period. It may differ in another cell or when warm.", "r²SCAN": 0.687, "PBEsol": 0.675, "LAK": 0.681}, {"member": "one adsorbed Co in the cell"}, {"member": "one adsorbed F in the cell", "note": "It has one in each 159 Å². In this cell the flat bare face is reconstructed, with its outermost atoms 0.25 Å rms off the crystal's period. It may differ in another cell or when warm.", "r²SCAN": 0.674, "PBEsol": 0.661, "LAK": 0.668}, {"member": "one adsorbed H in the cell", "note": "It has one in each 159 Å². In this cell the flat bare face is reconstructed, with its outermost atoms 0.25 Å rms off the crystal's period. It may differ in another cell or when warm.", "r²SCAN": 0.677, "PBEsol": 0.658, "LAK": 0.676}, {"member": "one adsorbed Mo in the cell", "note": "It has one in each 159 Å². In this cell the flat bare face is reconstructed, with its outermost atoms 0.25 Å rms off the crystal's period. It may differ in another cell or when warm.", "r²SCAN": 0.728, "PBEsol": 0.715, "LAK": 0.732}, {"member": "one adsorbed N in the cell", "note": "It has one in each 159 Å². In this cell the flat bare face is reconstructed, with its outermost atoms 0.25 Å rms off the crystal's period. It may differ in another cell or when warm.", "r²SCAN": 0.735, "PBEsol": 0.727, "LAK": 0.737}, {"member": "one adsorbed Ru in the cell", "note": "It has one in each 159 Å². In this cell the flat bare face is reconstructed, with its outermost atoms 0.25 Å rms off the crystal's period. It may differ in another cell or when warm.", "r²SCAN": 0.749, "PBEsol": 0.738, "LAK": 0.749}, {"member": "one adsorbed S in the cell", "note": "It has one in each 159 Å². In this cell the flat bare face is reconstructed, with its outermost atoms 0.25 Å rms off the crystal's period. It may differ in another cell or when warm.", "r²SCAN": 0.719, "PBEsol": 0.708, "LAK": 0.721}, {"member": "one adsorbed Si in the cell", "note": "It has one in each 159 Å². In this cell the flat bare face is reconstructed, with its outermost atoms 0.25 Å rms off the crystal's period. It may differ in another cell or when warm.", "r²SCAN": 0.738, "PBEsol": 0.719, "LAK": 0.741}, {"member": "one adsorbed Ta in the cell", "note": "It has one in each 159 Å². In this cell the flat bare face is reconstructed, with its outermost atoms 0.25 Å rms off the crystal's period. It may differ in another cell or when warm.", "r²SCAN": 0.714, "PBEsol": 0.701, "LAK": 0.717}, {"member": "one adsorbed Ti in the cell", "note": "It has one in each 159 Å². In this cell the flat bare face is reconstructed, with its outermost atoms 0.25 Å rms off the crystal's period. It may differ in another cell or when warm.", "r²SCAN": 0.712, "PBEsol": 0.696, "LAK": 0.716}, {"member": "one of its outermost Mo atoms missing from the cell", "note": "It has one in each 159 Å². In this cell the flat bare face is reconstructed, with its outermost atoms 0.25 Å rms off the crystal's period. It may differ in another cell or when warm.", "r²SCAN": 0.735, "PBEsol": 0.723, "LAK": 0.74}]}]}